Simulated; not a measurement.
{"material": "amorphous W₇₆La₂₄", "nominal_atomic_percent": {"La": 24.0, "W": 76.0}, "how_its_cells_were_made": "The learned potential PET-MAD-S 1.6 cooled 6 melts of about 100 atoms (starting temperature 2700 to 2900 K) at 21 to 23 K/ps, with its pressure corrected to DFT's, to 45% of their starting temperature, and then to 300 K in a few ps. VASP, in r²SCAN at one k-point, without spin, then relaxed each glass's atoms and volume at 0 K. So fast a quench leaves more disorder than a real glass has, and the composition may really crystallise or unmix.", "caution": "Some of these results are doubtful; see the notes after them.", "cells": 6, "density": {"method": "The volume that VASP's r²SCAN gave after the learned potential's quench.", "known_error": "Against 31 measured amorphous metals it was 3% high on average, and its root-mean-square error in a change was 9%.", "g_per_cm3": 13.2}, "resistivity": {"method": "Calculated by the Kubo–Greenwood formula, in r²SCAN without spin, by our plane-wave PAW DFT code, at 500 eV on a shifted 3×3×3 mesh. The formula's delta function is broadened to a half-width of 0.1 eV at 1/e of its height. The cells' conductivities are averaged over the axes and then over the cells. The structure is VASP's relaxed one, with no thermal motion, so the temperature enters only by the Fermi function. Spin–orbit coupling, localisation beyond the cell, and a real sample's impurities, voids and surfaces are left out.", "known_error": "It narrowly missed our bar on 93 measured amorphous metals with under 40% of Mn, Fe and Co. It was about 10% low on average, and the root-mean-square error of the logarithm was 26% (32% among films), against 53% for one constant. By a split made afterwards, the 71 that are based on transition metals give 21% against 28%, with 83% of clearly different pairs in the right order, where our bar is 85%. All ten that measure over 300 µΩ cm came out at 0.4 to 0.7 of that. Only one of the 93 held nitrogen, and none was a boride or phosphide of an early transition metal.", "numerical_tests": "In tests on other cells, a 4×4×4 mesh moved seven resistivities by −2 to +7%. In PBEsol, 200 atoms moved three glasses' by about 1%, and raised a better conductor's by 19%. Our own sum on VASP's matrix elements agreed within 3% in three cells, in r²SCAN and PBEsol.", "cautions": ["Some of these results are doubtful; see the notes after them."], "at_300_k_microohm_cm": 155.0, "its_standard_error_over_the_cells": 2.0, "by_cell_microohm_cm": {"1": 148.0, "2": 162.0, "3": 159.0, "4": 152.0, "5": 158.0, "6": 153.0}, "at_other_broadenings_microohm_cm": {"0.05 eV": 163.0, "0.2 eV": 149.0, "0.4 eV": 142.0}, "notes_on_the_results": {"cautions": ["In cells 1, 2, 4 and 5, the program found no broadening at which the conductivity is level at 300 K.", "Among the checked alloys that were calculated at 100 to 200 µΩ cm, one constant did as well as this method (22%), so a small difference from another such alloy may not be real."]}}, "thermal_conductivity": {"method": "The electrons' part is from the same Kubo–Greenwood sums, in r²SCAN without spin, by our plane-wave PAW DFT code. The vibrations' part is by the harmonic theory of Allen and Feldman, in r²SCAN without spin, by our plane-wave PAW DFT code. That relaxed the atoms of cells 1 and 2 again, and found the force constants by perturbation theory, at 500 eV and Γ with the levels smeared by 0.2 eV. They were interpolated to 4×4×4 wavevectors, and the theory's delta function was given a standard deviation of 0.38 meV. The structure is frozen at every temperature. Anharmonicity and the long free paths of sound waves are left out.", "known_error": "It failed our check on 17 totals from laboratories, with a root-mean-square error of the logarithm of 44%, against 42% for a guess from one resistivity for all. Without one paper's three Fe–Sn films, whose values are indirect, those are 27 and 39%. By a split made afterwards, the seven non-magnetic ones, all bulk glasses of Zr or Pd, give 9 and 15%, but are too few to judge by. The electrons' part has the resistivity's error. In five non-magnetic glasses the vibrations' part was 0.4 to 0.8 of what the measured total leaves after the Wiedemann–Franz law. Only room temperature was compared.", "cautions": ["Some of these results are doubtful; see the notes after them."], "total_at_300_k_w_per_m_k": 5.22, "electrons_part_at_300_k_w_per_m_k": 4.83, "their_lorenz_number_v2_per_k2": 2.5e-08, "vibrations_part_at_300_k_w_per_m_k": 0.39, "total_by_temperature_w_per_m_k": {"100 K": 1.9, "150 K": 2.73, "200 K": 3.56, "250 K": 4.39, "300 K": 5.22, "400 K": 6.9, "500 K": 8.59, "600 K": 10.3}, "notes_on_the_results": {"cautions": ["In cell 2, some interpolated modes away from Γ are imaginary, and are left out."]}}, "thermopower": {"method": "The same Kubo–Greenwood sums, in r²SCAN without spin, by our plane-wave PAW DFT code.", "known_error": "It isn't converged in the mesh or the broadening, and halving or doubling that flipped its sign in about a third of 270 alloys. In three papers' nine glasses, eight of them based on Ca or Ga, its sign was right, and its root-mean-square error was 4 µV/K, against 6 for guessing zero. It didn't follow their changes with composition.", "at_300_k_microvolt_per_k": 1.3, "its_standard_error_over_the_cells": 0.7, "at_other_broadenings_microvolt_per_k": {"0.05 eV": 2.3, "0.2 eV": 0.4}}, "density_of_states": {"method": "Our sums over the same levels, in r²SCAN without spin, by our plane-wave PAW DFT code, each broadened by exp(−x²/s²) with s = 0.15 eV, and counting both spins.", "known_error": "It wasn't checked against measurements. A measured Sommerfeld coefficient is larger than the bare one, by the electrons' coupling to vibrations and spins.", "at_the_fermi_level_per_ev_and_atom": 0.86, "bare_sommerfeld_coefficient_mj_per_k2_and_mole_of_atoms": 2.0, "by_depth_below_the_fermi_level_per_ev_and_atom": {"0.5 eV": 0.98, "1 eV": 1.06, "1.5 eV": 1.11, "2 eV": 1.14, "2.5 eV": 1.16, "3 eV": 1.12, "3.5 eV": 0.84, "4 eV": 0.51, "4.5 eV": 0.52, "5 eV": 0.62, "5.5 eV": 0.5, "6 eV": 0.19, "6.5 eV": 0.12, "7 eV": 0.1, "7.5 eV": 0.06, "8 eV": 0.05}}, "thermodynamics": {"method": "Our harmonic sums over the modes of cells 1 and 2, in r²SCAN without spin, by our plane-wave PAW DFT code, at constant volume and with no part for electrons or spins.", "known_error": "They weren't checked against measurements. They leave out anharmonicity, expansion, the glass transition and the configurational entropy.", "heat_capacity_j_per_g_k": {"100 K": 0.112, "150 K": 0.128, "200 K": 0.135, "250 K": 0.138, "300 K": 0.14, "400 K": 0.142, "500 K": 0.143, "600 K": 0.143}, "vibrational_entropy_at_300_k_j_per_k_and_mole_of_atoms": 42.4, "zero_point_energy_mev_per_atom": 21.8}, "notes_on_the_results": {"caution": ["Some or all of this alloy's cells have partly unmixed, into domains about as wide as a cell. So the values can depend on the cell's size, and needn't be a uniform glass's."]}, "run_times": ["r²SCAN ground state and Kubo–Greenwood sums in our DFT code, 6 runs (100 atoms): 522 to 576 s each on 16 vCPUs (AMD EPYC).", "r²SCAN relaxation, perturbation theory and Allen–Feldman sums in our DFT code, 2 runs (100 atoms): 4,353 to 4,645 s each on 16 vCPUs (AMD EPYC)."]}